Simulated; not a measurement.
{"material": "amorphous SiO₂/largely crystalline HfO₂ with an oxide layer of 50% Al and 50% Be, at 3.6×10¹⁴ cations/cm²", "family": "thinner and thicker dipole layers between amorphous silica and largely crystalline hafnia", "design": {"dopant": "Be", "codopant": "Al", "share": 50, "cations": 4}, "added_cations_1e14_per_cm2": {"Al": 1.81, "Be": 1.81}, "method": "Learned potentials made this structure. NEP89 quenched the two films, and PET-MAD relaxed them, and then, with every mass set to 25 u, melted the middle of the stack at 5000 K, held it at 3200 K for 4.5 ps, cooled it to 1400 K in 9 ps and then to 100 K, and relaxed it. r²SCAN at 500 eV (PAW, Γ point, dipole correction) then relaxed it for up to 12 steps, towards 0.12 eV/Å. Atoms tagged 0 stayed where the potentials put them, and those tagged 2 moved as one body. The undoped stacks' and crystalline oxides' values were calculated beforehand in the DFT code, with the same PAW files. A threshold shift is the vacuum step of a blank, which is the same stack with a layer of HfO₂, less this stack's. The blank's layer has as many cations as this one. What HSE06 adds to the blank is taken from a blank with eight. No cell was tested for whether bonds still join the silica to the hafnia.", "check_against_measurements": "At this dose the method failed its check. With La, Al and Y, mean shifts from the blank were 0.165 V off, where predicting no shift gives 0.166, though the three came out in the measured order. From the stack with no layer, which wasn't the check's zero, they were 0.05 V off. The measured values were interpolated or scaled from other doses, and the other elements and quantities are unchecked at this one. Measured with Al alone, in other stacks: +40 mV for each 10¹⁴/cm² (Suarez-Segovia et al., IEEE Electron Device Letters), and +0.12 V for 0.56 nm of its oxide (Zheng et al., IEEE Transactions on Electron Devices, 2022). No measured shift was compared for Be.", "limits": "There is no silicon channel, gate metal or fixed charge, and the layer was put at the interface by hand. The potentials have no explicit long-range electrostatics. PET-MAD's energies favour large dipoles more than r²SCAN's do, so it probably exaggerates differences between layers. The slab's free faces can set its gap. The melt's height is fixed by an assumed volume for each oxide, which the added thickness mostly repeats.", "note": "This is one small glass. Its step scatters from glass to glass by 0.6 to 1.2 V, depending on the layer, so only the mean of many is a prediction. A state's shares are as the DFT code divides it among the atoms, and another division would give other shares.", "zero_of_the_shifts": "The blank only adds HfO₂ to HfO₂, which should shift nothing, yet its vacuum step lies 0.21 ± 0.05 V from that of the stack with no layer, for an unknown cause. So the zero of these shifts is unsure by about that much, and those from the blank were mostly more negative than the measured ones.", "threshold_shift_of_all_cells_V": {"mean": 0.135, "standard_error": 0.071, "cells": 126, "mean_from_the_stack_with_no_layer": 0.341}, "r2SCAN": {"vacuum_step_hafnia_less_silica_eV": -2.186, "slab_gap_eV": 3.556, "highest_filled_state_shares": {"O": 0.94, "Si": 0.0, "Hf": 0.04, "Be": 0.01, "Al": 0.02}, "lowest_empty_state_shares": {"O": 0.39, "Si": 0.0, "Hf": 0.61, "Be": 0.0, "Al": 0.0}, "threshold_shift_V": 0.615, "largest_force_left_eV_per_angstrom": 0.189, "dopants": {"Al": {"effective_coordination_number": 4.27, "oxygen_bond_angstrom": 1.804, "share_of_its_oxygens_on_Si": 0.11, "share_of_its_oxygens_on_Hf": 0.89}, "Be": {"effective_coordination_number": 3.36, "oxygen_bond_angstrom": 1.659, "share_of_its_oxygens_on_Si": 0.0, "share_of_its_oxygens_on_Hf": 1.0}}, "Si_O_Si_bridges": 45, "oxygens_on_one_Si": 6, "O_O_bonds": 0}, "structure_from_the_learned_potentials": {"cell_angstrom": [10.5, 10.5, 27.0], "elements": "O O O O O Si Si O O O O O O O Si O O Si O O O Si Si Si Si O O Si O O O Si O Si O O O O O O O Si O O O Si O Si O O Si Si O O Si O Si O O Si Si O O O Si O Si O O Si O Si Hf Hf Hf Hf Hf O O O O Hf O O Hf O Hf Hf Hf O O O O Hf O Hf O O O O O O O O O O O O O O O Hf Hf O Hf O Hf O O O Hf O Hf O O O O Hf O Hf O Hf Hf Hf O O O O O O O O O Hf O Be Be O O O Al Al O", "tags": "111011110011111000011110100010110000011011011000010000010010110001100001212121212122212122111222111222212211211212212212111122111111212212212211111111111", "positions_angstrom": [[3.323, 8.467, 12.602], [2.444, 7.442, 10.293], [2.328, 4.546, 9.875], [6.349, 4.383, 5.664], [6.967, 8.918, 9.24], [3.38, 7.183, 11.612], [1.907, 3.513, 11.056], [6.423, 6.376, 9.11], [3.03, 7.819, 6.017], [0.044, 4.913, 8.395], [10.243, 0.392, 9.653], [9.74, 1.307, 11.957], [9.638, 9.296, 13.228], [6.131, 5.013, 11.357], [2.872, 9.977, 12.275], [4.617, 9.996, 6.185], [5.6, 1.878, 5.671], [1.66, 4.864, 8.451], [2.139, 3.711, 7.419], [0.767, 4.164, 11.955], [4.895, 7.203, 11.087], [6.755, 3.52, 11.432], [2.455, 8.816, 9.403], [7.954, 4.515, 5.929], [6.254, 6.462, 10.718], [3.749, 8.804, 8.366], [10.024, 2.492, 7.35], [2.183, 3.877, 5.798], [6.697, 2.952, 9.867], [4.959, 3.397, 7.744], [4.057, 0.576, 12.244], [10.231, 1.744, 10.471], [3.728, 3.622, 5.368], [8.817, 10.15, 6.065], [9.662, 0.844, 5.333], [1.021, 2.878, 5.203], [1.15, 9.013, 8.363], [5.715, 2.554, 12.228], [7.522, 7.344, 11.282], [2.187, 6.271, 7.856], [1.288, 2.177, 10.419], [4.306, 2.038, 11.638], [5.723, 0.973, 8.143], [9.465, 8.472, 9.845], [2.38, 9.916, 10.666], [6.803, 7.678, 8.216], [1.872, 5.429, 5.39], [10.202, 9.527, 8.847], [5.679, 7.827, 7.047], [6.318, 10.395, 18.097], [5.149, 3.364, 6.116], [10.038, 2.383, 5.722], [9.385, 9.998, 7.566], [8.171, 4.303, 7.544], [5.798, 0.552, 6.561], [4.3, 2.043, 10.007], [9.48, 3.697, 8.292], [8.848, 3.365, 5.183], [7.902, 9.998, 11.442], [4.233, 8.568, 6.852], [7.99, 8.708, 10.505], [9.368, 2.953, 9.75], [7.244, 10.468, 6.182], [8.555, 5.945, 5.412], [9.135, 7.288, 6.132], [3.143, 3.096, 12.027], [5.463, 2.376, 8.933], [8.223, 7.359, 7.49], [0.26, 7.228, 6.309], [1.817, 6.752, 6.345], [8.934, 8.699, 5.33], [8.832, 0.123, 12.64], [0.88, 1.441, 21.381], [4.914, 4.86, 17.684], [3.474, 3.191, 20.296], [10.319, 8.264, 17.74], [8.722, 6.691, 20.273], [1.41, 8.871, 16.752], [2.358, 4.94, 20.001], [8.017, 3.734, 12.416], [7.603, 4.942, 19.988], [2.548, 7.011, 16.38], [4.845, 3.195, 21.77], [7.287, 10.185, 21.806], [6.139, 1.439, 21.392], [9.174, 10.022, 18.174], [3.475, 6.693, 20.294], [2.304, 3.087, 16.43], [8.72, 10.191, 20.272], [2.031, 3.189, 21.817], [9.936, 5.871, 13.25], [4.03, 6.839, 18.052], [3.734, 10.256, 18.123], [6.14, 4.941, 21.39], [10.089, 3.191, 21.748], [0.884, 4.938, 21.383], [0.9, 1.046, 16.378], [8.342, 0.872, 16.462], [7.876, 6.599, 14.645], [4.884, 1.447, 19.811], [4.885, 8.441, 19.809], [7.288, 6.691, 21.804], [2.03, 6.691, 21.81], [5.811, 1.071, 15.769], [7.604, 8.44, 19.985], [10.131, 1.444, 19.791], [8.737, 3.319, 17.99], [0.776, 3.26, 17.693], [10.132, 8.445, 19.793], [3.414, 1.483, 16.071], [2.073, 10.325, 13.692], [6.141, 8.438, 21.388], [8.422, 4.728, 14.128], [7.288, 3.192, 21.806], [0.883, 8.442, 21.381], [3.38, 5.049, 16.298], [3.473, 10.194, 20.293], [4.844, 10.194, 21.765], [6.879, 8.408, 16.881], [2.029, 10.192, 21.814], [9.792, 7.615, 14.22], [1.036, 6.487, 17.662], [5.04, 1.416, 17.522], [9.654, 4.957, 15.775], [10.09, 6.692, 21.747], [4.844, 6.693, 21.769], [6.09, 3.179, 17.612], [5.058, 8.754, 17.698], [1.276, 6.984, 14.739], [2.404, 10.309, 15.652], [3.642, 3.194, 18.123], [10.136, 4.92, 17.642], [8.721, 3.192, 20.273], [9.871, 1.498, 17.568], [2.356, 1.443, 19.998], [10.132, 4.939, 19.795], [1.635, 3.742, 14.738], [2.359, 8.445, 20.0], [4.882, 4.946, 19.81], [8.898, 6.653, 18.092], [10.088, 10.197, 21.747], [7.603, 1.44, 19.995], [9.286, 8.075, 16.073], [1.384, 5.206, 13.489], [3.801, 8.599, 15.999], [7.363, 3.778, 16.93], [7.626, 10.068, 17.273], [7.598, 3.316, 15.36], [7.93, 0.805, 13.739], [2.934, 5.93, 12.493], [7.333, 1.54, 15.153], [7.752, 6.93, 16.485], [6.741, 5.463, 16.928]]}, "structure_after_r2SCAN": {"cell_angstrom": [10.5, 10.5, 27.0], "elements": "O O O O O Si Si O O O O O O O Si O O Si O O O Si Si Si Si O O Si O O O Si O Si O O O O O O O Si O O O Si O Si O O Si Si O O Si O Si O O Si Si O O O Si O Si O O Si O Si Hf Hf Hf Hf Hf O O O O Hf O O Hf O Hf Hf Hf O O O O Hf O Hf O O O O O O O O O O O O O O O Hf Hf O Hf O Hf O O O Hf O Hf O O O O Hf O Hf O Hf Hf Hf O O O O O O O O O Hf O Be Be O O O Al Al O", "tags": "111011110011111000011110100010110000011011011000010000010010110001100001212121212122212122111222111222212211211212212212111122111111212212212211111111111", "positions_angstrom": [[3.325, 8.638, 12.549], [2.39, 7.528, 10.309], [2.418, 4.59, 9.835], [6.349, 4.383, 5.664], [6.895, 9.018, 9.101], [3.251, 7.274, 11.674], [1.837, 3.616, 10.99], [6.456, 6.467, 9.252], [3.03, 7.819, 6.017], [0.044, 4.913, 8.395], [10.302, 0.398, 9.65], [9.719, 1.459, 11.912], [9.27, 9.557, 12.944], [6.551, 5.22, 11.61], [2.807, 10.121, 12.177], [4.617, 9.996, 6.185], [5.6, 1.878, 5.671], [1.66, 4.864, 8.451], [2.139, 3.711, 7.419], [0.59, 4.364, 11.625], [4.769, 7.003, 11.218], [6.771, 3.561, 11.371], [2.458, 8.866, 9.379], [7.954, 4.515, 5.929], [6.264, 6.632, 10.85], [3.749, 8.804, 8.366], [10.024, 2.492, 7.35], [2.183, 3.877, 5.798], [6.609, 3.077, 9.827], [4.959, 3.397, 7.744], [4.003, 0.715, 12.251], [10.231, 1.784, 10.416], [3.728, 3.622, 5.368], [8.817, 10.15, 6.065], [9.662, 0.844, 5.333], [1.021, 2.878, 5.203], [1.15, 9.013, 8.363], [5.572, 2.822, 12.2], [7.342, 7.768, 11.364], [2.187, 6.271, 7.856], [1.271, 2.259, 10.344], [4.2, 2.176, 11.633], [5.723, 0.973, 8.143], [9.364, 8.557, 9.858], [2.418, 10.03, 10.559], [6.803, 7.678, 8.216], [1.872, 5.429, 5.39], [10.202, 9.527, 8.847], [5.679, 7.827, 7.047], [5.654, 10.801, 17.646], [5.149, 3.364, 6.116], [10.038, 2.383, 5.722], [9.385, 9.998, 7.566], [8.171, 4.303, 7.544], [5.798, 0.552, 6.561], [4.256, 2.096, 10.009], [9.48, 3.697, 8.292], [8.848, 3.365, 5.183], [7.755, 10.424, 11.073], [4.233, 8.568, 6.852], [7.876, 8.986, 10.392], [9.3, 2.938, 9.712], [7.244, 10.468, 6.182], [8.555, 5.945, 5.412], [9.135, 7.288, 6.132], [3.004, 3.194, 12.03], [5.413, 2.377, 8.92], [8.223, 7.359, 7.49], [0.26, 7.228, 6.309], [1.817, 6.752, 6.345], [8.934, 8.699, 5.33], [8.566, 0.433, 12.412], [0.17, 1.874, 20.908], [4.209, 5.279, 17.207], [2.764, 3.624, 19.824], [9.606, 8.684, 17.263], [8.012, 7.124, 19.8], [0.751, 9.264, 16.358], [1.648, 5.372, 19.528], [8.06, 3.514, 12.308], [6.893, 5.375, 19.516], [1.858, 7.398, 15.961], [4.135, 3.628, 21.297], [6.577, 10.618, 21.334], [5.429, 1.872, 20.92], [8.468, 10.439, 17.708], [2.765, 7.126, 19.821], [1.592, 3.422, 16.058], [8.01, 10.624, 19.799], [1.321, 3.621, 21.345], [9.384, 6.089, 12.774], [3.342, 7.24, 17.617], [3.037, 10.679, 17.562], [5.43, 5.374, 20.917], [9.379, 3.623, 21.275], [0.174, 5.371, 20.91], [0.336, 1.482, 16.07], [7.696, 1.344, 16.043], [7.216, 6.931, 14.149], [4.174, 1.88, 19.338], [4.175, 8.874, 19.337], [6.578, 7.124, 21.331], [1.32, 7.124, 21.337], [5.215, 1.419, 15.288], [6.894, 8.873, 19.513], [9.422, 1.877, 19.319], [8.025, 3.765, 17.529], [0.059, 3.698, 17.31], [9.422, 8.878, 19.32], [2.824, 1.946, 15.598], [1.798, 10.516, 13.412], [5.431, 8.871, 20.915], [7.828, 5.019, 13.663], [6.578, 3.625, 21.333], [0.173, 8.875, 20.908], [2.654, 5.447, 15.851], [2.763, 10.627, 19.82], [4.134, 10.627, 21.292], [6.193, 8.781, 16.401], [1.319, 10.624, 21.341], [9.131, 7.829, 13.785], [0.333, 6.904, 17.238], [4.418, 1.834, 17.02], [8.947, 5.432, 15.334], [9.38, 7.125, 21.275], [4.134, 7.125, 21.297], [5.396, 3.6, 17.146], [4.422, 9.138, 17.232], [0.604, 7.306, 14.353], [1.891, 10.679, 15.398], [2.95, 3.62, 17.688], [9.438, 5.365, 17.198], [8.011, 3.625, 19.8], [9.216, 1.956, 17.141], [1.646, 1.876, 19.525], [9.422, 5.372, 19.322], [0.782, 4.046, 14.43], [1.649, 8.878, 19.527], [4.172, 5.378, 19.338], [8.186, 7.068, 17.64], [9.378, 10.63, 21.274], [6.893, 1.873, 19.522], [8.607, 8.427, 15.602], [0.81, 5.5, 13.178], [3.168, 8.948, 15.585], [6.667, 4.195, 16.464], [6.982, 10.553, 16.823], [6.92, 3.701, 14.926], [7.525, 1.044, 13.419], [2.604, 6.13, 12.579], [6.73, 1.921, 14.659], [7.062, 7.309, 15.965], [6.034, 5.872, 16.461]]}, "run_times": ["melt and quench of 2 cells with the learned potential PET-MAD, 64 runs (153 atoms): 2,022 to 5,559 s each on 4 vCPUs (AMD EPYC, Intel Xeon).", "r²SCAN relaxation, 128 runs (153 atoms): 87 to 717 s each on 16 vCPUs (AMD EPYC, Intel Xeon).", "HSE06 single point, 4 runs (153 atoms): 352 to 826 s each on 16 vCPUs (AMD EPYC, Intel Xeon)."]}